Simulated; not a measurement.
{"formula": "YScPd4Zn2", "space_group": "R-3m", "property": "optical response and colour of a metal", "method": {"name": "r²SCAN", "program": "dft", "known_error": "In our tests on 21 metals, its reflectance near 633 nm missed the measured one by 4 percentage points in the median, but by 19 to 28 in copper, TiN and AuAl₂, and in an earlier test by 38 in VN."}, "notes": ["The spectrum is that of independent particles, without local fields or spin–orbit coupling. The free electrons' damping isn't calculated, but taken as 0.1 eV. The transitions between bands are smeared by 0.1 eV, and their lifetimes, which would smooth peaks and dips, are left out.", "A reflectance is a flat surface's at normal incidence, and the colour is that of its mirror reflection in daylight. They and ε are means over polarisations. The film is free-standing and has that mean ε, and the sunlight is AM1.5G. The sphere is far smaller than the wavelength, and a value for a range is a mean over photon energy. The dip is the lowest clear local minimum from 390 to 750 nm, and its place is only rough.", "The lowest plasmon is taken as the first energy at which ε₁ rises through zero with an ε₂ under 2, or under 5 if that zero is sharp. The strongest peak of energy loss can lie far higher. Over 8 eV ε₁ often grazes zero, so the plasmon can be many eV wide, and another zero could have counted. Its energy hasn't been tested against measurement."], "values": {"unscreened_plasma_energy_of_free_electrons_eV": 5.82, "least_unscreened_plasma_energy_over_polarisations_eV": 4.6, "polarisation_of_plasmon_and_onset": "across c", "lowest_plasmon_eV": 11.85, "interband_onset_eV": null, "reflectance_percent": {"450 nm": 35, "550 nm": 48, "633 nm": 50, "650 nm": 54}, "permittivity_at_633_nm": {"ε1": -3.3, "ε2": 8.1}, "dip_in_reflectance": {"wavelength_nm": 450, "reflectance_percent": 35}, "interband_ε2": {"0.5 eV": 61, "0.75 eV": 20, "1 eV": 15, "1.25 eV": 14, "1.5 eV": 8.2, "2 eV": 8.1, "3 eV": 9.0, "5 eV": 7.2}, "plasmonic_quality_−ε1/ε2_at_633_nm": 0.41, "colour_CIELAB": {"L*": 74, "a*": 0, "b*": 12, "C*": 12}, "sunlight_absorbed_by_an_opaque_piece_percent": 35, "daylight_through_a_10_nm_film_percent": 44, "width_of_hyperbolic_range_eV": 0.0, "absorption_of_a_small_sphere_in_water_um2_per_um3": {"400 to 700 nm": 27, "700 to 1350 nm": 5.1}, "mean_interband_ε2_from_800_to_2500_nm": 19}, "structure": {"cell": {"a": 4.433, "c": 24.007}, "sites": [["Y", "3a", 0, 0, 0], ["Sc", "3b", 0, 0, 0.5], ["Pd", "6c", 0, 0, 0.1248], ["Pd", "6c", 0, 0, 0.391], ["Zn", "6c", 0, 0, 0.2443]], "relaxed_in": "r²SCAN", "starting_structure": "a calculated one from the Alexandria database"}, "ground_state": {"method": "r²SCAN", "program": "dft", "energy_above_hull_meV_per_atom": 56, "magnetic_order": "none"}, "notes_on_the_results": {"notes": ["The free electrons' plasma energy is 5.82 eV (6.3 across c and 4.6 along c). The plasmon is given for light polarised across c, where the crystal conducts best. That polarisation's ε₁ first rises through zero at 2.53 eV, but with an ε₂ of 7.3 that is too damped to count as a plasmon. The lowest zero that is sharp, or has little loss, is the plasmon at 11.85 eV.", "Up to 8 eV, the mean ε₂ of the transitions between bands has a local peak of 10 at 4.2 eV. For light polarised across c, the ε₂ of the transitions between bands is already over 1 at 0.3 eV, the lowest energy that is looked at, so no onset is given. A clear window, in which it stays under 1 just above the plasmon, is looked for only where the plasmon lies under 5 eV.", "At 633 nm, depending on the polarisation, it reflects 51% across c and 48% along c, a contrast of 2 points by the unrounded values.", "Between 0.5 and 5 eV, a small sphere of it in water absorbs with its most prominent peak at 2.40 eV, where its cross-section for each volume is 31 μm² per μm³ and ε is −1.4 + 7.1i. By 5 eV that cross-section has risen further, to 70. The sphere's plasmon needs ε₁ near −3.5 and a small ε₂.", "From 4.02 eV to 4.28 eV, ε₁ is negative for one polarisation and positive for another. But to count as hyperbolic it has to be larger in size than ε₂ in both, and no such range is 0.05 eV wide. Within that stretch it comes nearest at 4.23 eV, where ε is −0.57 + 9.6i across c and 0.68 + 11i along c."]}, "run_times": {"this_property": ["r²SCAN single point with independent-particle optics (8 atoms, 500 k-points, 132 bands, k·p interpolation between the k-points): 85 s on 4 vCPUs (AMD EPYC)."]}}